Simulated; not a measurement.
{"formula": "Ba2CeThN4", "space_group": "P2/m", "property": "band gap", "method": {"name": "HSE06, without phonons or spin–orbit coupling, but for the values that name the coupling", "program": "dft", "known_error": "In our three tests on gaps that end in an empty f level, HSE06 without spin–orbit coupling lay 0 to 1.1 eV above the measured optical gap."}, "notes": ["The change that spin–orbit coupling makes to the gap is from HSE06 made self-consistent with it.", "Coordinates of k are in the reciprocal axes of the conventional cell."], "values": {"band_gap_eV": 0.94, "gap_type": "direct", "valence_top_at": "zone-boundary point k = (0.5, 0.5, −0.5)", "conduction_bottom_at": "zone-boundary point k = (0.5, 0.5, −0.5)", "least_direct_gap_eV": 0.94, "band_gap_with_spin_orbit_eV": 0.62, "least_direct_gap_with_spin_orbit_eV": 0.62}, "structure": {"cell": {"a": 6.464, "b": 3.736, "c": 6.756, "beta": 108.59}, "sites": [["Ba", "1a", 0, 0, 0], ["Ba", "1e", 0.5, 0.5, 0], ["Ce", "1f", 0, 0.5, 0.5], ["Th", "1g", 0.5, 0, 0.5], ["N", "2m", 0.2283, 0, 0.693], ["N", "2n", 0.2654, 0.5, 0.3057]], "relaxed_in": "r²SCAN", "starting_structure": "a calculated one from the Alexandria database"}, "ground_state": {"method": "r²SCAN", "program": "dft", "energy_above_hull_meV_per_atom": 36, "band_gap_eV": 0.31, "band_gap_with_spin_orbit_eV": 0.0, "magnetic_order": "none"}, "run_times": {"this_property": ["HSE06 single point with band energies, 2 runs (8 atoms): 68 s (80 k-points, bands at 3 k-points) and 85 s (96 k-points, bands at 1 k-point) on 16 vCPUs (Intel Xeon).", "HSE06 single point, 2 runs (8 atoms): 57 s (96 k-points) and 57 s (80 k-points) on 16 vCPUs (Intel Xeon).", "HSE06+SOC single point with band energies, 2 runs (8 atoms, 80 k-points): 4.2 min (bands at 1 k-point) and 5.8 min (bands at 5 k-points) on 16 vCPUs (AMD EPYC).", "Together these used 3.9 vCPU-hours."]}}